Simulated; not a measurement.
{"material": "amorphous SiO₂/largely crystalline HfO₂ with an oxide layer of 50% Tb and 50% Tm", "family": "dipole layers between amorphous silica and largely crystalline hafnia", "design": {"dopant": "Tb", "codopant": "Tm", "share": 50}, "added_cations_1e14_per_cm2": {"Tb": 3.63, "Tm": 3.63}, "method": "Learned potentials made this structure. NEP89 quenched the two films, and PET-MAD relaxed them, and then, with every mass set to 25 u, melted the middle of the stack at 5000 K, held it at 3200 K for 4.5 ps, cooled it to 1400 K in 9 ps and then to 100 K, and relaxed it. r²SCAN in our DFT code at 500 eV (PAW, Γ point, dipole correction) then relaxed it for up to 12 steps, towards 0.12 eV/Å. Atoms tagged 0 stayed where the potentials put them, and those tagged 2 moved as one body. The undoped stacks' and crystalline oxides' values were calculated beforehand in our DFT code, with the same PAW files. A threshold shift is the vacuum step of a blank, which is the same stack with a layer of HfO₂, less this stack's. The learned potential is poor for open 4f shells, so it melted Y in place of Tb, and only the DFT relaxation tells the two apart. There Tb is trivalent, with its 4f electrons held in the core, so their levels are left out of the gap. The learned potential is poor for open 4f shells, so it melted Lu in place of Tm, and only the DFT relaxation tells the two apart. There Tm is trivalent, with its 4f electrons held in the core, so their levels are left out of the gap.", "check_against_measurements": "This method missed its check: for six elements, differences between mean shifts were 0.32 V off, where 0.25 was allowed and predicting no change gives 0.44. That supports a large change's direction, and not its size. The other quantities are unchecked. No measured shift was compared for Tb. No measured shift was compared for Tm.", "limits": "There is no silicon channel, gate metal or fixed charge, and the layer was put at the interface by hand. The potentials have no explicit long-range electrostatics. PET-MAD's energies favour large dipoles more than r²SCAN's do, so it probably exaggerates differences between layers. The slab's free faces can set its gap. The melt's height is fixed by an assumed volume for each oxide, which the added thickness mostly repeats.", "note": "This is one small glass. Its step scatters from glass to glass by 0.6 to 1.2 V, depending on the layer, so only the mean of many is a prediction. A state's shares are as our DFT code divides it among the atoms, and another division would give other shares.", "caution": "Some of these results are doubtful; see the notes after them.", "zero_of_the_shifts": "The blank only adds HfO₂ to HfO₂, which should shift nothing, yet its vacuum step lies 0.26 ± 0.05 V from that of the stack with no layer, for an unknown cause. So the zero of these shifts is unsure by about that much, and those from the blank were mostly more negative than the measured ones.", "threshold_shift_of_all_cells_V": {"mean": -0.295, "standard_error": 0.077, "cells": 128, "mean_from_the_stack_with_no_layer": -0.03}, "r2SCAN": {"vacuum_step_hafnia_less_silica_eV": -0.036, "slab_gap_eV": 4.293, "highest_filled_state_shares": {"Si": 0.0, "O": 0.96, "Hf": 0.04, "Tb": 0.0, "Tm": 0.0}, "lowest_empty_state_shares": {"Si": 0.13, "O": 0.64, "Hf": 0.12, "Tb": 0.03, "Tm": 0.08}, "threshold_shift_V": -2.269, "largest_force_left_eV_per_angstrom": 0.156, "dopants": {"Tb": {"effective_coordination_number": 5.63, "oxygen_bond_angstrom": 2.268, "share_of_its_oxygens_on_Si": 0.45, "share_of_its_oxygens_on_Hf": 0.75}, "Tm": {"effective_coordination_number": 4.91, "oxygen_bond_angstrom": 2.19, "share_of_its_oxygens_on_Si": 0.78, "share_of_its_oxygens_on_Hf": 0.39}}, "Si_O_Si_bridges": 37, "oxygens_on_one_Si": 22, "O_O_bonds": 0}, "structure_from_the_learned_potentials": {"cell_angstrom": [10.5, 10.5, 29.0], "elements": "Si O Si Si Si O O Si O O Si O O O O O Si O Si O O O O Si O Si Si O O O O Si O O O Si Si Si O O O Si Si Si Si O Si O O O O O O Si O O Si O O O O O O O O O Si O O Si O O Hf Hf O O O O Hf O Hf O O O O O O O Hf O O O O Hf Hf O O O Hf Hf O O Hf Hf O O O Hf O O O O O O O Hf Hf O Hf O O O O O O O O Hf O Hf O Hf Hf O O Hf O Hf O Hf O Hf Hf O Tb Tb O Tm O O Tm O O O O O O O O Tb O Tb Tm Tm", "tags": "00010100000110000111010101100011010000111011011010101100001101001110101121222121112211121121222212212221221122112221221111221112121121122122111111111111111111111111", "positions_angstrom": [[4.517, 4.554, 6.074], [3.075, 4.313, 6.767], [4.161, 9.939, 6.091], [5.72, 5.084, 10.853], [8.043, 7.101, 6.157], [4.3, 0.208, 10.018], [4.951, 3.144, 5.417], [3.866, 0.668, 8.572], [1.1, 3.578, 8.434], [8.564, 9.489, 8.522], [5.426, 1.963, 6.434], [7.514, 0.998, 10.34], [9.658, 3.501, 10.326], [9.339, 2.092, 8.162], [1.422, 2.11, 6.327], [8.844, 5.83, 5.56], [1.598, 0.598, 6.907], [6.237, 0.836, 15.477], [2.617, 2.211, 13.76], [6.65, 8.983, 9.992], [9.036, 8.365, 6.219], [5.79, 4.309, 14.463], [6.899, 2.22, 7.0], [0.468, 9.22, 14.922], [2.257, 0.732, 8.386], [4.527, 7.018, 12.736], [7.92, 9.963, 10.018], [7.51, 6.721, 7.654], [4.508, 1.939, 7.788], [8.569, 0.456, 6.265], [3.643, 8.102, 16.228], [8.887, 9.794, 12.902], [5.689, 4.797, 7.181], [3.111, 3.772, 14.037], [2.621, 10.382, 5.872], [6.006, 6.187, 7.953], [9.541, 4.578, 6.276], [8.461, 1.982, 6.781], [5.504, 2.353, 18.227], [4.405, 8.166, 11.64], [7.198, 5.323, 11.436], [9.264, 9.726, 7.055], [4.268, 4.207, 15.07], [8.686, 5.142, 16.451], [1.624, 3.633, 6.881], [9.468, 0.816, 13.065], [10.199, 1.433, 14.428], [5.227, 0.574, 5.619], [5.523, 6.132, 9.503], [0.638, 4.596, 6.016], [1.961, 5.289, 18.04], [5.017, 7.252, 7.232], [7.451, 9.647, 13.7], [3.462, 8.63, 14.694], [9.304, 4.631, 7.909], [4.519, 5.859, 5.083], [5.155, 7.275, 5.606], [0.322, 10.137, 7.1], [6.603, 1.914, 12.932], [0.998, 2.252, 13.965], [6.736, 7.377, 5.222], [2.012, 9.276, 14.433], [4.384, 8.617, 5.184], [4.37, 9.854, 7.731], [8.817, 9.43, 11.331], [5.675, 3.501, 10.562], [6.37, 9.774, 14.917], [8.979, 3.137, 5.759], [3.271, 7.272, 13.763], [10.008, 3.449, 8.794], [9.081, 2.151, 15.277], [8.303, 3.833, 13.406], [3.649, 2.863, 22.397], [1.924, 6.49, 19.789], [8.892, 1.452, 21.912], [3.651, 1.491, 23.871], [1.902, 3.981, 22.095], [0.327, 8.248, 16.211], [0.15, 2.866, 22.392], [7.157, 5.245, 20.085], [5.415, 1.126, 19.841], [1.955, 2.549, 18.232], [5.398, 1.452, 21.911], [3.647, 6.75, 23.842], [0.415, 0.041, 19.446], [0.061, 7.915, 20.146], [7.083, 2.545, 20.279], [1.904, 9.238, 22.083], [5.441, 6.412, 19.802], [4.29, 3.144, 16.294], [7.15, 4.311, 23.915], [3.677, 5.399, 19.986], [3.646, 4.308, 23.917], [0.153, 8.121, 22.363], [5.398, 5.459, 23.481], [8.898, 3.978, 22.1], [8.664, 5.194, 18.116], [3.656, 9.547, 23.901], [8.903, 0.196, 23.489], [10.442, 8.92, 18.298], [5.398, 3.979, 22.105], [0.152, 4.311, 23.91], [7.152, 8.117, 22.367], [4.392, 1.145, 16.523], [0.149, 6.751, 23.835], [5.395, 6.706, 21.889], [3.724, 2.553, 20.262], [8.868, 6.447, 19.811], [5.407, 9.235, 22.086], [1.902, 6.71, 21.885], [5.772, 7.011, 13.798], [7.6, 3.874, 16.422], [7.147, 1.493, 23.872], [0.154, 9.548, 23.901], [0.152, 1.492, 23.862], [8.994, 1.141, 19.728], [3.654, 8.118, 22.365], [7.147, 6.751, 23.844], [7.123, 3.748, 18.588], [5.413, 7.742, 18.222], [6.702, 8.804, 16.172], [0.18, 2.468, 20.277], [8.894, 6.707, 21.886], [7.156, 9.548, 23.906], [7.866, 6.258, 15.609], [5.63, 5.182, 18.046], [3.615, 0.005, 19.912], [1.901, 5.459, 23.474], [8.792, 7.744, 18.228], [7.147, 2.865, 22.398], [1.876, 7.914, 18.256], [7.156, 9.128, 18.422], [8.899, 5.459, 23.476], [5.415, 10.298, 18.056], [0.142, 5.391, 19.91], [5.405, 0.197, 23.49], [1.906, 1.454, 21.91], [7.269, 2.665, 14.675], [8.902, 9.236, 22.084], [1.905, 0.197, 23.487], [7.125, 7.856, 20.176], [1.99, 1.316, 19.778], [3.715, 9.056, 18.414], [3.657, 7.882, 20.195], [5.045, 1.614, 11.545], [0.182, 3.821, 18.362], [9.958, 8.807, 13.688], [7.41, 5.706, 13.535], [0.119, 0.201, 15.402], [3.334, 1.261, 14.858], [7.967, 2.966, 11.408], [8.85, 10.241, 18.104], [10.292, 5.06, 16.215], [8.824, 2.549, 18.389], [4.567, 5.598, 11.892], [2.93, 0.096, 17.385], [4.808, 9.502, 14.375], [3.842, 5.571, 15.826], [7.165, 0.024, 19.936], [1.776, 6.45, 16.304], [3.109, 1.821, 12.299], [3.72, 3.896, 18.403], [4.808, 8.54, 9.714], [5.678, 6.761, 16.26]]}, "structure_after_r2SCAN": {"cell_angstrom": [10.5, 10.5, 29.0], "elements": "Si O Si Si Si O O Si O O Si O O O O O Si O Si O O O O Si O Si Si O O O O Si O O O Si Si Si O O O Si Si Si Si O Si O O O O O O Si O O Si O O O O O O O O O Si O O Si O O Hf Hf O O O O Hf O Hf O O O O O O O Hf O O O O Hf Hf O O O Hf Hf O O Hf Hf O O O Hf O O O O O O O Hf Hf O Hf O O O O O O O O Hf O Hf O Hf Hf O O Hf O Hf O Hf O Hf Hf O Tb Tb O Tm O O Tm O O O O O O O O Tb O Tb Tm Tm", "tags": "00010100000110000111010101100011010000111011011010101100001101001110101121222121112211121121222212212221221122112221221111221112121121122122111111111111111111111111", "positions_angstrom": [[4.517, 4.554, 6.074], [3.075, 4.313, 6.767], [4.161, 9.939, 6.091], [5.83, 5.063, 10.84], [8.043, 7.101, 6.157], [4.323, 0.211, 10.008], [4.951, 3.144, 5.417], [3.866, 0.668, 8.572], [1.1, 3.578, 8.434], [8.564, 9.489, 8.522], [5.426, 1.963, 6.434], [7.551, 0.98, 10.385], [9.734, 3.52, 10.33], [9.339, 2.092, 8.162], [1.422, 2.11, 6.327], [8.844, 5.83, 5.56], [1.598, 0.598, 6.907], [6.522, 0.864, 15.416], [2.808, 2.353, 13.9], [6.737, 8.958, 10.111], [9.036, 8.365, 6.219], [6.148, 4.701, 14.262], [6.899, 2.22, 7.0], [0.859, 9.34, 14.756], [2.257, 0.732, 8.386], [4.806, 7.078, 12.698], [7.994, 9.959, 10.044], [7.51, 6.721, 7.654], [4.508, 1.939, 7.788], [8.569, 0.456, 6.265], [4.078, 8.299, 16.165], [9.234, 9.908, 12.78], [5.689, 4.797, 7.181], [3.396, 3.902, 14.124], [2.621, 10.382, 5.872], [6.006, 6.187, 7.953], [9.541, 4.578, 6.276], [8.461, 1.982, 6.781], [5.924, 2.428, 18.079], [4.422, 8.196, 11.63], [7.35, 5.26, 11.32], [9.264, 9.726, 7.055], [4.712, 4.347, 14.941], [9.136, 5.26, 16.297], [1.624, 3.633, 6.881], [9.842, 0.926, 12.868], [10.414, 1.543, 14.313], [5.227, 0.574, 5.619], [5.573, 6.124, 9.505], [0.638, 4.596, 6.016], [2.369, 5.374, 17.89], [5.017, 7.252, 7.232], [7.807, 9.813, 13.578], [3.843, 8.745, 14.626], [9.304, 4.631, 7.909], [4.519, 5.859, 5.083], [5.155, 7.275, 5.606], [0.322, 10.137, 7.1], [6.682, 2.064, 12.96], [1.177, 2.512, 14.034], [6.736, 7.377, 5.222], [2.407, 9.368, 14.25], [4.384, 8.617, 5.184], [4.37, 9.854, 7.731], [9.063, 9.481, 11.23], [5.715, 3.488, 10.55], [6.718, 9.857, 14.787], [8.979, 3.137, 5.759], [3.672, 7.254, 13.887], [10.008, 3.449, 8.794], [9.132, 2.008, 15.11], [8.516, 3.888, 13.371], [4.142, 2.894, 22.231], [2.373, 6.534, 19.632], [9.385, 1.483, 21.746], [4.144, 1.522, 23.706], [2.394, 4.012, 21.929], [0.776, 8.37, 16.048], [0.643, 2.897, 22.226], [7.661, 5.287, 19.95], [5.883, 1.184, 19.708], [2.511, 2.65, 17.972], [5.89, 1.483, 21.745], [4.139, 6.782, 23.676], [0.881, 0.095, 19.312], [0.546, 7.956, 19.983], [7.558, 2.595, 20.111], [2.397, 9.269, 21.917], [5.947, 6.463, 19.656], [5.225, 3.136, 15.895], [7.642, 4.342, 23.75], [4.164, 5.454, 19.788], [4.138, 4.34, 23.751], [0.645, 8.152, 22.197], [5.89, 5.49, 23.315], [9.39, 4.009, 21.934], [9.164, 5.265, 17.961], [4.148, 9.578, 23.735], [9.395, 0.227, 23.323], [10.925, 8.997, 18.154], [5.89, 4.01, 21.939], [0.644, 4.342, 23.744], [7.645, 8.148, 22.202], [4.772, 1.233, 16.53], [0.641, 6.782, 23.669], [5.888, 6.737, 21.723], [4.194, 2.61, 20.062], [9.356, 6.508, 19.655], [5.899, 9.266, 21.92], [2.394, 6.742, 21.719], [6.191, 7.209, 13.535], [8.037, 4.015, 16.288], [7.639, 1.524, 23.707], [0.646, 9.58, 23.735], [0.644, 1.523, 23.696], [9.499, 1.196, 19.559], [4.146, 8.149, 22.199], [7.639, 6.782, 23.678], [7.612, 3.811, 18.453], [5.889, 7.808, 18.089], [7.088, 8.856, 15.998], [0.701, 2.509, 20.063], [9.386, 6.738, 21.72], [7.649, 9.579, 23.741], [8.295, 6.374, 15.468], [6.169, 5.272, 17.898], [4.156, 0.015, 19.91], [2.394, 5.49, 23.308], [9.271, 7.819, 18.07], [7.639, 2.896, 22.232], [2.334, 7.97, 18.11], [7.632, 9.2, 18.269], [9.392, 5.49, 23.31], [5.83, 10.357, 17.913], [0.606, 5.427, 19.786], [5.897, 0.228, 23.324], [2.398, 1.486, 21.744], [7.37, 2.806, 14.698], [9.394, 9.267, 21.918], [2.397, 0.228, 23.321], [7.611, 7.906, 20.012], [2.545, 1.335, 19.512], [4.17, 9.093, 18.363], [4.132, 7.904, 20.051], [5.158, 1.582, 11.567], [0.67, 3.868, 18.213], [10.327, 8.923, 13.535], [7.844, 5.867, 13.35], [0.486, 0.317, 15.22], [3.445, 1.419, 15.064], [8.06, 2.992, 11.45], [9.325, 10.308, 17.94], [10.728, 5.178, 15.997], [9.29, 2.605, 18.217], [4.749, 5.636, 11.909], [3.276, 0.246, 17.584], [5.155, 9.621, 14.198], [4.27, 5.548, 15.938], [7.64, 0.08, 19.759], [2.175, 6.523, 16.124], [3.288, 1.869, 12.461], [4.212, 4.053, 18.158], [4.874, 8.555, 9.716], [6.137, 6.821, 16.143]]}, "notes_on_the_results": {"known_limit": "Where our DFT code holds a lanthanide's 4f shell in the core, it uses pslibrary's PAW files with an added f projector. That projector was set by agreement with VASP, so a repeat in VASP isn't wholly independent. "}, "run_times": ["melt and quench of 2 cells with the learned potential PET-MAD, 64 runs (164 atoms): 1,967 to 5,433 s each on 4 vCPUs (AMD EPYC, Intel Xeon).", "r²SCAN relaxation in our DFT code, 128 runs (164 atoms): 155 to 978 s each on 16 vCPUs (AMD EPYC, Intel Xeon).", "HSE06 single point in our DFT code, 4 runs (164 atoms): 608 to 1,750 s each on 16 vCPUs (AMD EPYC, Intel Xeon)."]}